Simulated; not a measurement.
{"material": "amorphous Sc₂O₃ on monolayer WS₂", "family": "amorphous insulators on monolayer channels", "design": {"channel": "WS2", "host": "Sc", "guest": null, "share": 0.3, "nitrogen": 0}, "what": "one periodic stack of amorphous Sc₂O₃ and monolayer WS₂, with two interfaces", "formula": "Sc46W12H8O73S24", "method": "A stack is periodic, with one perfect trigonal prismatic sheet of 12 formula units between the two faces of a film of the insulator. The film was melted and quenched alone by the learned potential PET-MAD, with every mass set to 25 u, and four hydrogens on each face, which extra anions balance (two H₂O in an oxide). Restraints kept it within 21 Å, the anions apart, and each hydrogen on an anion near its face. That potential, with D3's dispersion, laid the sheet on the film and set the stack's height. Then r²SCAN+rVV10 relaxed its atoms for up to about eight steps at Γ, and r²SCAN at one other k-point lined up the sheet and the film's middle by the potentials at their atoms. The insulator's edges are medians over 6 cells of the glass alone, which PET-MAD quenched and r²SCAN relaxed. They are from PBE0 with 1/ε∞ of exact exchange, in one snapshot of PET-MAD's zero-point and 300 K vibrations. The sheet is cut from the 2H crystal, as r²SCAN+rVV10 relaxes that. Its edges are the free sheet's in HSE06, each moved as spin–orbit coupling moves r²SCAN's. The code is our DFT code, but for the crystal, the spin–orbit shifts and the glass's ε∞, which are VASP's.", "check_against_measurements": {"summary": "This method failed its check, against 20 barriers for holes by photoemission on MoS₂ and WS₂ of one or more layers. A change of insulator was 1.31 eV off (root mean square), where 0.5 was allowed and predicting no change gives 1.28. The values were 1.0 eV off, and the worst, one each of TiO₂ and ZnO, 2.5 eV. Three changes of channel on silica were 0.95 eV off, against 0.57. Six conduction edges by internal photoemission were from 0.4 eV too low to 1.4 eV too high. These figures are from before hydrogen was tethered to the anions in the melt. The channel's gap, which the barrier for electrons subtracts, is unchecked, as are the density, the permittivity and the bonds.", "properties": {}}, "caveats": ["The barriers rest on the dipoles of the film's faces, which the potential and the assumed amount of hydrogen set, and the standard errors leave that out. The potential feels no long-range field, and nothing keeps a film unpolarised. So a stack's barriers are for the film's middle, between faces whose own can differ by 2 eV. An insulator that is grown on a sheet may meet it quite differently, and its screening of the sheet's gap isn't included.", "A stack has a gap if r²SCAN gives it over 0.3 eV at its one k-point. The others are averaged in, and the mean is unsound if they are the majority.", "By our own rule, a cell is partly crystallised if its cations' strongest Bragg peak is over half a perfect crystal's. Glassy ones have 0.15 to 0.4 of it, and some lie between.", "The hybrid's gaps of these glasses can miss those of real films by about 2 eV either way. Silica's is 9.9 eV against a measured 8.9 (Afanas'ev and Stesmans, 2000).", "The quick quench leaves defects in some films, such as molecules of water, or silicon with under four anions."], "this_stack": {"electron_barrier_ev": 2.192, "hole_barrier_ev": 1.495, "r2scan_gap_at_one_k_point_ev": 2.366}, "mean_of_all_stacks": {"electron_barrier_ev": 2.327, "hole_barrier_ev": 1.36, "percent_with_a_gap": 100.0}, "partly_crystallised": false, "strongest_bragg_peak_of_the_cations": 0.289, "closest_pair_across_without_hydrogen": {"atoms": "S–O", "angstrom": 2.86}, "hydrogens_on_no_anion": 0, "oxygens_with_two_or_more_hydrogens": 1, "quench_ps": 14.7, "structure_from_learned_potential": {"lattice_angstrom": [[10.97, 0.0, 0.0], [-5.485, 9.5, 0.0], [0.0, 0.0, 23.321]], "sites_fractional": [["W", 0.1669, 0.6555, 0.0638], ["S", 0.8329, 0.3215, 0.9973], ["S", 0.8337, 0.3217, 0.1303], ["W", 0.3317, 0.9872, 0.065], ["S", 1.0, 0.6552, 0.9967], ["S", 0.9999, 0.6548, 0.1308], ["W", 0.1671, 0.1551, 0.063], ["S", 0.8331, 0.8207, 0.9959], ["S", 0.8319, 0.8216, 0.1303], ["W", 0.3336, 0.4882, 0.0628], ["S", 0.0002, 0.1553, 0.9959], ["S", 0.9986, 0.1552, 0.1274], ["W", 0.4995, 0.8222, 0.0632], ["S", 0.1672, 0.4896, 0.9959], ["S", 0.1673, 0.4878, 0.1303], ["W", 0.4989, 0.3206, 0.0641], ["S", 0.1665, 0.9877, 0.9969], ["S", 0.1647, 0.9889, 0.1313], ["W", 0.6667, 0.6552, 0.0629], ["S", 0.334, 0.3211, 0.9963], ["S", 0.3325, 0.3221, 0.1306], ["W", 0.8315, 0.9869, 0.0624], ["S", 0.5005, 0.6557, 0.9957], ["S", 0.4993, 0.6554, 0.1293], ["W", 0.6651, 0.1541, 0.0643], ["S", 0.3327, 0.8228, 0.9969], ["S", 0.3337, 0.8212, 0.1312], ["W", 0.8342, 0.4889, 0.0637], ["S", 0.4962, 0.1524, 0.9985], ["S", 0.4996, 0.1552, 0.1317], ["W", 0.999, 0.8212, 0.0638], ["S", 0.6661, 0.487, 0.9965], ["S", 0.6673, 0.4877, 0.13], ["W", 0.0007, 0.3231, 0.0628], ["S", 0.6654, 0.9891, 0.9961], ["S", 0.6669, 0.9883, 0.1304], ["O", 0.0165, 0.1445, 0.2518], ["O", 0.1693, 0.9308, 0.7659], ["O", 0.4604, 0.666, 0.6637], ["Sc", 0.6656, 0.096, 0.5417], ["Sc", 0.7112, 0.5786, 0.8065], ["Sc", 0.5198, 0.3134, 0.5511], ["Sc", 0.9906, 0.523, 0.319], ["O", 0.7879, 0.1088, 0.3443], ["Sc", 0.4355, 0.0627, 0.4327], ["Sc", 0.8627, 0.139, 0.7625], ["O", 0.5568, 0.2411, 0.725], ["O", 0.2599, 0.5318, 0.318], ["Sc", 0.132, 0.8191, 0.6915], ["Sc", 0.5874, 0.4084, 0.4203], ["O", 0.646, 0.6052, 0.7266], ["Sc", 0.6896, 0.3129, 0.6604], ["O", 0.3601, 0.6603, 0.424], ["O", 0.2451, 0.0221, 0.6478], ["O", 0.7942, 0.4456, 0.7929], ["O", 0.6352, 0.5347, 0.3428], ["Sc", 0.4011, 0.5987, 0.8221], ["O", 0.4882, 0.4461, 0.5011], ["Sc", 0.9602, 0.4679, 0.7409], ["Sc", 0.2643, 0.6213, 0.685], ["O", 0.03, 0.1106, 0.797], ["O", 0.6761, 0.7832, 0.5146], ["O", 0.5447, 0.967, 0.4749], ["Sc", 0.8897, 0.9618, 0.6394], ["O", 0.7844, 0.4027, 0.3479], ["O", 0.2773, 0.8425, 0.4276], ["Sc", 0.3319, 0.838, 0.7881], ["O", 0.8202, 0.0747, 0.587], ["O", 0.5194, 0.8982, 0.5827], ["Sc", 0.2119, 0.1968, 0.6314], ["O", 0.9296, 0.0034, 0.4271], ["O", 0.8783, 0.5233, 0.6724], ["Sc", 0.9444, 0.0717, 0.3324], ["O", 0.3882, 0.6191, 0.5301], ["O", 0.5821, 0.2521, 0.4805], ["Sc", 0.9606, 0.1132, 0.5117], ["Sc", 0.3113, 0.2315, 0.3472], ["Sc", 0.4538, 0.4604, 0.6872], ["O", 0.4258, 0.0618, 0.8156], ["O", 0.7311, 0.6156, 0.4491], ["Sc", 0.1562, 0.2813, 0.753], ["Sc", 0.7056, 0.471, 0.2728], ["Sc", 0.0432, 0.8176, 0.2961], ["O", 0.0933, 0.5977, 0.5103], ["O", 0.3125, 0.2558, 0.7126], ["O", 0.8037, 0.9488, 0.7244], ["O", 0.155, 0.6694, 0.7452], ["O", 0.4855, 0.7541, 0.29], ["Sc", 0.3568, 0.7839, 0.4987], ["O", 0.9914, 0.9674, 0.5608], ["Sc", 0.6469, 0.2358, 0.7996], ["Sc", 0.7761, 0.7251, 0.3706], ["O", 0.1273, 0.2591, 0.3513], ["Sc", 0.0809, 0.9563, 0.4101], ["O", 0.6439, 0.2739, 0.2536], ["O", 0.4887, 0.2242, 0.3708], ["O", 0.3492, 0.3535, 0.2781], ["O", 0.0408, 0.8285, 0.4812], ["O", 0.6457, 0.2605, 0.8917], ["Sc", 0.5332, 0.6392, 0.4591], ["Sc", 0.3902, 0.9551, 0.6186], ["O", 0.638, 0.7859, 0.3939], ["O", 0.8851, 0.3614, 0.5671], ["Sc", 0.656, 0.1994, 0.3263], ["O", 0.8202, 0.1638, 0.477], ["Sc", 0.357, 0.7756, 0.3516], ["O", 0.6047, 0.4362, 0.6294], ["O", 0.297, 0.6993, 0.8588], ["O", 0.5339, 0.5428, 0.8434], ["Sc", 0.0116, 0.5707, 0.5923], ["Sc", 0.6202, 0.7762, 0.7191], ["O", 0.0038, 0.399, 0.2574], ["Sc", 0.3507, 0.0962, 0.7301], ["Sc", 0.2889, 0.3977, 0.5353], ["O", 0.9768, 0.7484, 0.3777], ["O", 0.7187, 0.7759, 0.6321], ["O", 0.4023, 0.4337, 0.3947], ["Sc", 0.2179, 0.4511, 0.3988], ["Sc", 0.9677, 0.3849, 0.4814], ["O", 0.1686, 0.0239, 0.3318], ["O", 0.204, 0.7382, 0.6283], ["O", 0.8778, 0.6477, 0.5752], ["O", 0.3345, 0.4089, 0.62], ["O", 0.0398, 0.4922, 0.4042], ["O", 0.024, 0.3468, 0.776], ["O", 0.1675, 0.73, 0.3199], ["Sc", 0.7833, 0.6331, 0.6516], ["Sc", 0.0821, 0.6897, 0.4346], ["Sc", 0.4694, 0.5559, 0.3088], ["Sc", 0.9724, 0.9177, 0.7703], ["O", 0.9098, 0.6177, 0.2678], ["Sc", 0.1644, 0.3502, 0.2719], ["Sc", 0.1888, 0.999, 0.5291], ["O", 0.0375, 0.1644, 0.6798], ["O", 0.0887, 0.468, 0.6559], ["O", 0.3178, 0.4894, 0.7493], ["Sc", 0.8466, 0.7552, 0.5156], ["O", 0.9536, 0.8268, 0.6857], ["O", 0.32, 0.9331, 0.537], ["O", 0.8541, 0.7661, 0.8194], ["O", 0.4771, 0.7749, 0.7754], ["O", 0.8857, 0.8721, 0.3101], ["O", 0.5679, 0.1678, 0.5995], ["O", 0.6096, 0.5882, 0.2431], ["O", 0.5166, 0.9914, 0.366], ["O", 0.3103, 0.2041, 0.5557], ["Sc", 0.5509, 0.7398, 0.584], ["O", 0.8216, 0.2539, 0.6972], ["O", 0.2573, 0.0908, 0.449], ["Sc", 0.9582, 0.2711, 0.6273], ["O", 0.0949, 0.2506, 0.5725], ["O", 0.7175, 0.1139, 0.8129], ["Sc", 0.6887, 0.9863, 0.4127], ["O", 0.3789, 0.9248, 0.708], ["O", 0.1213, 0.3384, 0.4734], ["H", 0.9216, 0.3405, 0.2346], ["H", 0.9704, 0.0956, 0.2173], ["H", 0.5799, 0.8314, 0.2852], ["H", 0.6021, 0.6242, 0.2066], ["H", 0.6699, 0.1894, 0.902], ["H", 0.2271, 0.6694, 0.8885], ["H", 0.3771, 0.0701, 0.8485], ["H", 0.7093, 0.3428, 0.9136]]}, "structure_after_r2scan": {"lattice_angstrom": [[10.97, 0.0, 0.0], [-5.485, 9.5, 0.0], [0.0, 0.0, 23.321]], "sites_fractional": [["W", 0.1296, 0.571, 0.068], ["S", 0.7966, 0.2375, 0.001], ["S", 0.7974, 0.237, 0.135], ["W", 0.2961, 0.9042, 0.0686], ["S", 0.963, 0.5704, 0.0004], ["S", 0.9632, 0.5713, 0.1354], ["W", 0.1301, 0.0703, 0.0669], ["S", 0.7969, 0.7366, 0.9991], ["S", 0.7972, 0.7392, 0.1334], ["W", 0.2967, 0.4038, 0.0666], ["S", 0.964, 0.071, 0.9989], ["S", 0.9612, 0.0673, 0.1324], ["W", 0.4618, 0.7376, 0.0671], ["S", 0.1298, 0.405, 1.0], ["S", 0.1312, 0.4033, 0.1346], ["W", 0.4633, 0.2377, 0.0682], ["S", 0.1306, 0.9035, 0.0002], ["S", 0.1285, 0.904, 0.1357], ["W", 0.6295, 0.5721, 0.0671], ["S", 0.2976, 0.2368, 0.9998], ["S", 0.2956, 0.2373, 0.1347], ["W", 0.7954, 0.9035, 0.0655], ["S", 0.4627, 0.5717, 0.9993], ["S", 0.4612, 0.5708, 0.1335], ["W", 0.6292, 0.0707, 0.0679], ["S", 0.2946, 0.7382, 0.0008], ["S", 0.2965, 0.7372, 0.1357], ["W", 0.7967, 0.4046, 0.0683], ["S", 0.4617, 0.0701, 0.0011], ["S", 0.4638, 0.0715, 0.1358], ["W", 0.9635, 0.7374, 0.0673], ["S", 0.6297, 0.4054, 0.0013], ["S", 0.6299, 0.4068, 0.135], ["W", 0.9635, 0.2368, 0.0669], ["S", 0.6279, 0.9047, 0.9994], ["S", 0.63, 0.9032, 0.1343], ["O", 0.0241, 0.1823, 0.2494], ["O", 0.1777, 0.9496, 0.7631], ["O", 0.4682, 0.6874, 0.6613], ["Sc", 0.679, 0.1227, 0.5391], ["Sc", 0.7177, 0.5977, 0.8053], ["Sc", 0.534, 0.3376, 0.5482], ["Sc", 0.0014, 0.5649, 0.3215], ["O", 0.8054, 0.1341, 0.344], ["Sc", 0.4484, 0.0893, 0.4304], ["Sc", 0.8711, 0.1587, 0.7625], ["O", 0.563, 0.261, 0.7233], ["O", 0.2756, 0.5696, 0.3167], ["Sc", 0.14, 0.8394, 0.6882], ["Sc", 0.6194, 0.4359, 0.4164], ["O", 0.6526, 0.6249, 0.7255], ["Sc", 0.696, 0.3321, 0.659], ["O", 0.3769, 0.6938, 0.4215], ["O", 0.2537, 0.0421, 0.6435], ["O", 0.7977, 0.4613, 0.7938], ["O", 0.6481, 0.5669, 0.3425], ["Sc", 0.4065, 0.6184, 0.819], ["O", 0.5063, 0.4711, 0.4982], ["Sc", 0.9667, 0.487, 0.7405], ["Sc", 0.2701, 0.6379, 0.6826], ["O", 0.04, 0.1307, 0.7956], ["O", 0.6858, 0.7998, 0.5124], ["O", 0.5574, 0.994, 0.4721], ["Sc", 0.8977, 0.9811, 0.639], ["O", 0.7864, 0.4309, 0.3529], ["O", 0.284, 0.8668, 0.4244], ["Sc", 0.3355, 0.8569, 0.7855], ["O", 0.8282, 0.0932, 0.585], ["O", 0.5284, 0.9174, 0.5776], ["Sc", 0.2176, 0.2183, 0.6291], ["O", 0.9487, 0.0268, 0.4258], ["O", 0.8824, 0.541, 0.6725], ["Sc", 0.9655, 0.0991, 0.3315], ["O", 0.3992, 0.6398, 0.5263], ["O", 0.5996, 0.2752, 0.4781], ["Sc", 0.9706, 0.1332, 0.5112], ["Sc", 0.3238, 0.2671, 0.3469], ["Sc", 0.4607, 0.4801, 0.6851], ["O", 0.4312, 0.0806, 0.8129], ["O", 0.7629, 0.6386, 0.4476], ["Sc", 0.1633, 0.3003, 0.7509], ["Sc", 0.7134, 0.4928, 0.2744], ["Sc", 0.0568, 0.8517, 0.2924], ["O", 0.0974, 0.6137, 0.5116], ["O", 0.3188, 0.275, 0.7098], ["O", 0.8125, 0.9679, 0.7241], ["O", 0.1619, 0.6893, 0.7425], ["O", 0.5095, 0.7877, 0.29], ["Sc", 0.3765, 0.8125, 0.4963], ["O", 0.0056, 0.9935, 0.5622], ["Sc", 0.6511, 0.2522, 0.7979], ["Sc", 0.7969, 0.7537, 0.371], ["O", 0.1415, 0.2957, 0.3501], ["Sc", 0.1022, 0.982, 0.4098], ["O", 0.6707, 0.2994, 0.2538], ["O", 0.4993, 0.2513, 0.3681], ["O", 0.3577, 0.3851, 0.2767], ["O", 0.0534, 0.8566, 0.4822], ["O", 0.6413, 0.2605, 0.8927], ["Sc", 0.54, 0.6576, 0.4558], ["Sc", 0.4022, 0.9746, 0.6166], ["O", 0.6565, 0.8101, 0.3943], ["O", 0.8871, 0.3765, 0.5663], ["Sc", 0.6723, 0.2229, 0.3269], ["O", 0.8336, 0.1855, 0.4749], ["Sc", 0.3649, 0.8029, 0.3472], ["O", 0.6111, 0.4566, 0.6276], ["O", 0.3013, 0.7172, 0.8555], ["O", 0.5405, 0.5644, 0.8413], ["Sc", 0.0167, 0.5868, 0.5926], ["Sc", 0.627, 0.7961, 0.7171], ["O", 0.0096, 0.4344, 0.2618], ["Sc", 0.3572, 0.1157, 0.7269], ["Sc", 0.3011, 0.4186, 0.5332], ["O", 0.0007, 0.7764, 0.3747], ["O", 0.7263, 0.796, 0.6311], ["O", 0.4154, 0.468, 0.393], ["Sc", 0.2317, 0.485, 0.3976], ["Sc", 0.9795, 0.4072, 0.4799], ["O", 0.1714, 0.0603, 0.3301], ["O", 0.2123, 0.7558, 0.6267], ["O", 0.8877, 0.6691, 0.5755], ["O", 0.3383, 0.4323, 0.6189], ["O", 0.0536, 0.5249, 0.4038], ["O", 0.0322, 0.3664, 0.7747], ["O", 0.1845, 0.7672, 0.3087], ["Sc", 0.79, 0.6526, 0.6513], ["Sc", 0.0895, 0.7151, 0.4399], ["Sc", 0.4843, 0.587, 0.3072], ["Sc", 0.9807, 0.9364, 0.769], ["O", 0.9119, 0.6487, 0.2691], ["Sc", 0.1725, 0.3862, 0.2719], ["Sc", 0.2021, 0.0241, 0.5305], ["O", 0.0436, 0.1844, 0.6782], ["O", 0.0906, 0.4849, 0.6556], ["O", 0.3246, 0.5091, 0.7465], ["Sc", 0.8572, 0.7761, 0.5154], ["O", 0.9615, 0.847, 0.6843], ["O", 0.3285, 0.9521, 0.5353], ["O", 0.8646, 0.7834, 0.818], ["O", 0.4824, 0.794, 0.7726], ["O", 0.8936, 0.8965, 0.3074], ["O", 0.5761, 0.1875, 0.5976], ["O", 0.6126, 0.5966, 0.2371], ["O", 0.5304, 0.0184, 0.3637], ["O", 0.3234, 0.2325, 0.5544], ["Sc", 0.5595, 0.7584, 0.5817], ["O", 0.8268, 0.2721, 0.6973], ["O", 0.2744, 0.1176, 0.4494], ["Sc", 0.9631, 0.289, 0.6262], ["O", 0.1027, 0.2751, 0.5702], ["O", 0.7277, 0.1357, 0.8138], ["Sc", 0.7012, 0.009, 0.4109], ["O", 0.3868, 0.9452, 0.7055], ["O", 0.1372, 0.3681, 0.4713], ["H", 0.9223, 0.3746, 0.2422], ["H", 0.9438, 0.1448, 0.2249], ["H", 0.6032, 0.8687, 0.2891], ["H", 0.6738, 0.6951, 0.2277], ["H", 0.6763, 0.1947, 0.8959], ["H", 0.2378, 0.6935, 0.8875], ["H", 0.3836, 0.0888, 0.8462], ["H", 0.7141, 0.3464, 0.9096]]}, "definitions": "The barrier for holes is the channel's valence edge less the insulator's, and that for electrons is the insulator's conduction edge less the channel's. By our own rule, the glass's valence edge passes over one filled level for every 20 anions, which in oxides usually puts it 0.2 to 0.7 eV under the highest, and with nitrogen can put it further. Its conduction edge passes over up to as many empty levels that are spread over fewer than ten atoms.", "run_times": ["r²SCAN and HSE06 on the channel in our DFT code, 2 runs (3 to 12 atoms): 22 to 28 s each on 16 vCPUs (AMD EPYC, Intel Xeon).", "melt, quench and vibrations of the glass with PET-MAD, 6 runs (105 atoms): 959 to 2,937 s each on 4 vCPUs (AMD EPYC, Intel Xeon).", "r²SCAN relaxation of the glass in our DFT code, 6 runs (105 atoms): 75 to 466 s each on 16 vCPUs (AMD EPYC, Intel Xeon).", "levels of the glass in our DFT code, once with HSE06 and twice with dielectric-dependent PBE0, 6 runs (105 atoms): 253 to 497 s each on 16 vCPUs (AMD EPYC).", "melt and quench of the film with PET-MAD, 16 runs (127 atoms): 1,315 to 2,535 s each on 4 vCPUs (AMD EPYC, Intel Xeon).", "relaxation of the sheet on the film with PET-MAD and D3, 16 runs (163 atoms): 338 to 581 s each on 4 vCPUs (AMD EPYC).", "r²SCAN+rVV10 relaxation of the stack in our DFT code, 16 runs (163 atoms): 59 to 122 s each on 16 vCPUs (AMD EPYC, Intel Xeon)."]}